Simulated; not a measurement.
{"formula": "RbNaHfCl6", "space_group": "P-31c", "property": "electric field gradients and quadrupole couplings", "method": {"name": "r²SCAN+rVV10", "program": "dft", "known_error": "In our tests on 74 crystals, 83 quadrupole couplings of various elements lay typically 10% from the measured ones, and within 25% four times in five, though small ones can be far off."}, "notes": ["The gradients are for atoms at rest. Vzz is the tensor's principal value of largest size. A coupling is the size of eQVzz/h, for the isotope's tabulated quadrupole moment Q (Stone, IAEA, INDC(NDS)-0833, 2021).", "Spin–orbit coupling is left out, which can move the gradients at and beside Hf. In our tests it moved some heavy elements' by next to nothing, and Bi's in Bi₂Se₃ by over half.", "The remaining notes are on the crystal's structure and ground state.", "The gap of a halide in r²SCAN+rVV10 is typically 25 to 35% too narrow, by our tests."], "values": {"sites": {"Rb": {"Vzz_1e21_V_per_m2": -1.03, "asymmetry": 0.0, "isotope": "87Rb", "quadrupole_coupling_size_MHz": 3.31, "highest_NQR_line_MHz": 1.66}, "Na": {"Vzz_1e21_V_per_m2": 0.22, "asymmetry": 0.0, "isotope": "23Na", "quadrupole_coupling_size_MHz": 0.562, "highest_NQR_line_MHz": 0.281}, "Hf": {"Vzz_1e21_V_per_m2": -1.48, "asymmetry": 0.0, "isotope": "177Hf", "quadrupole_coupling_size_MHz": 120, "highest_NQR_line_MHz": 25.8}, "Cl": {"Vzz_1e21_V_per_m2": 6.6, "asymmetry": 0.14, "Vzz_axis": "towards a neighbouring Hf", "isotope": "35Cl", "quadrupole_coupling_size_MHz": 13.0, "highest_NQR_line_MHz": 6.53}}}, "structure": {"cell": {"a": 6.89, "c": 13.55}, "sites": [["Rb", "2b", 0, 0, 0], ["Na", "2c", "1/3", "2/3", 0.25], ["Hf", "2d", "2/3", "1/3", 0.25], ["Cl", "12i", 0.033, 0.3882, 0.6444]], "relaxed_in": "r²SCAN+rVV10", "starting_structure": "a calculated one from the Alexandria database"}, "ground_state": {"method": "r²SCAN+rVV10", "program": "dft", "energy_above_hull_meV_per_atom": 38, "magnetic_order": "none"}, "notes_on_the_results": {"notes": ["Among the atoms of Cl, Vzz lies along 6 different directions.", "By Löwdin's projections, Cl's p orbital along the axis of Vzz holds 1.76 electrons, and the two across it 1.88 each on average. These counts move charge from anions to cations, so they compare only between sites with like neighbours, and to about 0.03 electron. In our tests an imbalance of under 0.2 electron followed the gradient poorly."]}, "run_times": {"this_property": ["r²SCAN+rVV10 single point with electric field gradients (18 atoms, 75 k-points): 38 s on 4 vCPUs (Intel Xeon).", "r²SCAN+rVV10 single point (18 atoms, 75 k-points): 55 s on 4 vCPUs (Intel Xeon).", "Together these used 6.2 vCPU-minutes."]}}